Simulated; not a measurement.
{"formula": "NH4AlI4", "space_group": "I4_1/a", "property": "electric field gradients and quadrupole couplings", "method": {"name": "r²SCAN+rVV10", "program": "dft", "known_error": "In our tests on 74 crystals, 83 quadrupole couplings of various elements lay typically 10% from the measured ones, and within 25% four times in five, though small ones can be far off."}, "notes": ["The gradients are for atoms at rest. Vzz is the tensor's principal value of largest size. A coupling is the size of eQVzz/h, for the isotope's tabulated quadrupole moment Q (Stone, IAEA, INDC(NDS)-0833, 2021).", "Spin–orbit coupling is left out, which can move the gradients at and beside I. In our tests it moved some heavy elements' by next to nothing, and Bi's in Bi₂Se₃ by over half.", "Our tests had no ²H, and no ¹⁴N in a molecule. Where water or a CH₃, NH₃ or NH₄ group turns, a measured coupling is an average, and can be far smaller.", "The remaining notes are on the crystal's structure and ground state.", "In a crystal of molecules, the gap in r²SCAN+rVV10 was typically 35 to 45% narrower than by G₀W₀ in our tests.", "With spin–orbit coupling a gap in r²SCAN+rVV10 is usually too narrow, so it needn't be nearer the real one than the gap without."], "structure": {"origin_choice": 2, "cell": {"a": 7.556, "c": 18.01}, "sites": [["N", "4a", 0, 0.25, 0.125], ["H", "16f", 0.0801, 0.1716, 0.0925], ["Al", "4b", 0, 0.25, 0.625], ["I", "16f", 0.135, 0.4931, 0.7056]], "relaxed_in": "r²SCAN+rVV10", "starting_structure": "a calculated one, made by putting other elements into a structure from the Materials Project or the Crystallography Open Database and relaxing it with the learned potential PET-OMat"}, "values": {"sites": {"N": {"Vzz_1e21_V_per_m2": -0.116, "asymmetry": 0.0, "isotope": "14N", "quadrupole_coupling_size_MHz": 0.057, "highest_NQR_line_MHz": 0.043}, "H": {"Vzz_1e21_V_per_m2": 3.0, "asymmetry": 0.01, "isotope": "2H", "quadrupole_coupling_size_MHz": 0.208, "highest_NQR_line_MHz": 0.156}, "Al": {"Vzz_1e21_V_per_m2": 0.199, "asymmetry": 0.0, "isotope": "27Al", "quadrupole_coupling_size_MHz": 0.706, "highest_NQR_line_MHz": 0.212}, "I": {"Vzz_1e21_V_per_m2": 47.5, "asymmetry": 0.22, "Vzz_axis": "towards a neighbouring Al", "isotope": "127I", "quadrupole_coupling_size_MHz": 790, "highest_NQR_line_MHz": 235}}}, "ground_state": {"method": "r²SCAN+rVV10", "program": "dft", "energy_above_hull_meV_per_atom": 0, "magnetic_order": "none"}, "notes_on_the_results": {"notes": ["By Löwdin's projections, I's p orbital along the axis of Vzz holds 1.56 electrons, and the two across it 1.91 each on average. These counts move charge from anions to cations, so they compare only between sites with like neighbours, and to about 0.03 electron. In our tests such counts followed large changes of a gradient, but not always those of about 10%."]}, "run_times": {"this_property": ["r²SCAN+rVV10 single point with electric field gradients (20 atoms, 75 k-points): 6 s on 16 vCPUs (AMD EPYC).", "r²SCAN+rVV10 single point (20 atoms, 75 k-points): 16 s on 16 vCPUs (Intel Xeon).", "Together these used 5.9 vCPU-minutes."]}}